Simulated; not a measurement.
{"formula": "La2ZnAl3", "space_group": "P6_3/mmc", "property": "electric field gradients and quadrupole couplings", "method": {"name": "r²SCAN", "program": "dft", "known_error": "In our tests on 74 crystals, 83 quadrupole couplings of various elements lay typically 10% from the measured ones, and within 25% four times in five, though small ones can be far off."}, "notes": ["The gradients are for atoms at rest. Vzz is the tensor's principal value of largest size. A coupling is the size of eQVzz/h, for the isotope's tabulated quadrupole moment Q (Stone, IAEA, INDC(NDS)-0833, 2021)."], "caution": "Some of these results are doubtful; see the notes after them.", "values": {"sites": {"La": {"Vzz_1e21_V_per_m2": 13.7, "asymmetry": 0.0, "isotope": "139La", "quadrupole_coupling_size_MHz": 68.3, "highest_NQR_line_MHz": 14.6}, "Zn": {"Vzz_1e21_V_per_m2": 1.31, "asymmetry": 0.0, "isotope": "67Zn", "quadrupole_coupling_size_MHz": 3.87, "highest_NQR_line_MHz": 1.16}, "Al": {"Vzz_1e21_V_per_m2": 1.63, "asymmetry": 0.37, "Vzz_axis": "at right angles to c", "isotope": "27Al", "quadrupole_coupling_size_MHz": 5.79, "highest_NQR_line_MHz": 1.69}}}, "structure": {"cell": {"a": 5.801, "c": 9.068}, "sites": [["La", "4f", "1/3", "2/3", 0.0789], ["Zn", "2a", 0, 0, 0], ["Al", "6h", 0.83, 0.66, 0.25]], "relaxed_in": "r²SCAN", "starting_structure": "a calculated one from the Alexandria database"}, "ground_state": {"method": "r²SCAN", "program": "dft", "energy_above_hull_meV_per_atom": 34, "magnetic_order": "none"}, "notes_on_the_results": {"notes": ["By Löwdin's projections, Al's p orbital along the axis of Vzz holds 0.68 electrons, and the two across it 0.83 each on average. These counts move charge from anions to cations, so they compare only between sites with like neighbours, and to about 0.03 electron. In our tests an imbalance of under 0.2 electron followed the gradient poorly.", "At La and Zn, a coarser mesh of k-points may change the gradient by up to a quarter, or by 0.04 × 10²¹ V/m² where it is small."]}, "run_times": {"this_property": ["r²SCAN single point with electric field gradients (12 atoms, 847 k-points): 9 s on 16 vCPUs (Intel Xeon).", "r²SCAN single point with electric field gradients (12 atoms, 486 k-points): 28 s on 4 vCPUs (Intel Xeon).", "r²SCAN single point (12 atoms, 486 k-points): 57 s on 4 vCPUs (Intel Xeon).", "Together these used 8.1 vCPU-minutes."]}}